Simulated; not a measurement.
{"formula": "SrGd2Al2O7", "space_group": "I4/mmm", "property": "electric field gradients and quadrupole couplings", "method": {"name": "r²SCAN", "program": "dft", "known_error": "In our tests on 74 crystals, none a known magnet or with a U, 83 quadrupole couplings lay typically 10% from the measured ones, but small ones can be far off, and in four salts with nearly degenerate d orbitals Fe's Mössbauer splittings were mostly 1.6 to 3 times too large."}, "notes": ["The gradients are for atoms at rest. Vzz is the tensor's principal value of largest size. A coupling is the size of eQVzz/h, for the isotope's tabulated quadrupole moment Q (Stone, IAEA, INDC(NDS)-0833, 2021). A site's number counts its element's sites in the structure's order.", "Spin–orbit coupling is left out, which can move the gradients at and beside Gd. In our tests it moved some heavy elements' by next to nothing, and Bi's in Bi₂Se₃ by over half.", "The gradient at Gd is less sure than the known error says: in our tests on three metals, Gd's was 0.4 to 1.6 times the measured one.", "The gradients are those of the magnetic state, whose order, uneven filling of the orbitals or slight distortion can give a site a gradient or an asymmetry that the structure's symmetry forbids. Where it makes a site's atoms differ, the largest is given. An NQR line leaves out the hyperfine field of that order, which would split it.", "The remaining notes are on the crystal's structure and ground state.", "The gap in r²SCAN is typically 20 to 30% too narrow, by our tests.", "r²SCAN can choose the wrong magnetic order, or give one to a crystal that really has none."], "structure": {"cell": {"a": 3.707, "c": 19.732}, "sites": [["Sr", "2a", 0, 0, 0], ["Gd", "4e", 0, 0, 0.1815], ["Al", "4e", 0, 0, 0.4053], ["O", "2b", 0, 0, 0.5], ["O", "4e", 0, 0, 0.2964], ["O", "8g", 0, 0.5, 0.104]], "relaxed_in": "r²SCAN", "starting_structure": "a calculated one from the Materials Project"}, "values": {"sites": {"Sr": {"Vzz_1e21_V_per_m2": 4.49, "asymmetry": 0.0, "isotope": "87Sr", "quadrupole_coupling_size_MHz": 33.1, "highest_NQR_line_MHz": 5.52}, "Gd": {"Vzz_1e21_V_per_m2": -20.5, "asymmetry": 0.0, "isotope": "155Gd", "quadrupole_coupling_size_MHz": 631, "highest_NQR_line_MHz": 315}, "Al": {"Vzz_1e21_V_per_m2": 1.56, "asymmetry": 0.0, "Vzz_axis": "along c (towards a neighbouring O)", "isotope": "27Al", "quadrupole_coupling_size_MHz": 5.54, "highest_NQR_line_MHz": 1.66}, "O1": {"Vzz_1e21_V_per_m2": 4.22, "asymmetry": 0.0, "isotope": "17O", "quadrupole_coupling_size_MHz": 2.61, "highest_NQR_line_MHz": 0.783}, "O2": {"Vzz_1e21_V_per_m2": -1.52, "asymmetry": 0.01, "isotope": "17O", "quadrupole_coupling_size_MHz": 0.938, "highest_NQR_line_MHz": 0.281}, "O3": {"Vzz_1e21_V_per_m2": 2.48, "asymmetry": 0.29, "isotope": "17O", "quadrupole_coupling_size_MHz": 1.54, "highest_NQR_line_MHz": 0.453}}}, "ground_state": {"method": "r²SCAN", "program": "dft", "energy_above_hull_meV_per_atom": 0, "magnetic_order": "antiferromagnetic"}, "notes_on_the_results": {"notes": ["By Löwdin's projections, Al's p orbital along the axis of Vzz holds 0.45 electrons, and the two across it 0.45 each on average. These counts move charge from anions to cations, so they compare only between sites with like neighbours, and to about 0.03 electron. In our tests an imbalance of under 0.2 electron followed the gradient poorly."]}, "run_times": {"this_property": ["r²SCAN single point with electric field gradients (24 atoms, 144 k-points, spin-polarised): 24 s on 16 vCPUs (AMD EPYC).", "r²SCAN single point (24 atoms, 144 k-points, spin-polarised): 40 s on 16 vCPUs (AMD EPYC).", "Together these used 17 vCPU-minutes."]}}